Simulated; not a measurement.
{"formula": "HgAtF", "space_group": "P-1", "property": "electric field gradients and quadrupole couplings", "method": {"name": "r²SCAN+rVV10", "program": "dft", "known_error": "These runs use's own PAW data, which differ from the ground state's."}, "notes": ["The gradients are for atoms at rest. Vzz is the tensor's principal value of largest size. A coupling is the size of eQVzz/h, for the isotope's tabulated quadrupole moment Q (Stone, IAEA, INDC(NDS)-0833, 2021).", "Spin–orbit coupling is left out, which can move the gradients at and beside Hg and At. In our tests it moved some heavy elements' by next to nothing, and Bi's in Bi₂Se₃ by over half.", "We haven't compared a gradient at Hg and At with measurement, so the known error doesn't cover it.", "The remaining notes are on the crystal's structure and ground state.", "Nearly all the compounds of At from which the hull is built are copies of like elements' compounds, so a missing competing phase is likelier than usual.", "Spin–orbit coupling, left out unless a result names it, is strong in At. In our r²SCAN tests it raised four astatides' formation energies by 0.2 eV per At atom, lowered KAtF₄'s by as much, and narrowed the astatides' gaps by up to 0.9 eV.", "The ground state's two gaps alone don't show whether spin–orbit coupling has inverted the bands.", "With spin–orbit coupling a gap in r²SCAN+rVV10 is usually too narrow, unless the bands are inverted, so it needn't be nearer the real one than the gap without."], "caution": "The crystal's structure or ground state is in some doubt; see the notes after the results.", "structure": {"cell": {"a": 4.374, "b": 4.321, "c": 9.349, "alpha": 89.63, "beta": 81.46, "gamma": 89.75}, "sites": [["Hg", "2i", 0.2168, 0.2513, 0.357], ["At", "2i", 0.2652, 0.7525, 0.8477], ["F", "2i", 0.2033, 0.749, 0.4742]], "relaxed_in": "r²SCAN+rVV10", "starting_structure": "a guess, made by putting other elements into another crystal's structure, with its cell estimated from like compounds, by learned potentials and a fit to DFT's volumes"}, "values": {"sites": {"Hg": {"Vzz_1e21_V_per_m2": -25.9, "asymmetry": 0.16, "Vzz_axis": "towards a neighbouring F", "isotope": "201Hg", "quadrupole_coupling_size_MHz": 242, "highest_NQR_line_MHz": 122}, "At": {"Vzz_1e21_V_per_m2": 133, "asymmetry": 0.72}, "F": {"Vzz_1e21_V_per_m2": -6.34, "asymmetry": 0.52}}}, "ground_state": {"method": "r²SCAN+rVV10", "program": "dft", "energy_above_hull_meV_per_atom": 21, "magnetic_order": "none"}, "notes_on_the_results": {"notes": ["The remaining notes are on the crystal's structure and ground state.", "The crystal's structure is within 0.1 Å of space group P2_1/m.", "At its size, the gap in r²SCAN+rVV10 is typically 20 to 40% too narrow, by our tests, and can be under half the real one."]}, "run_times": {"this_property": ["r²SCAN+rVV10 single point with electric field gradients (6 atoms, 240 k-points): 18 s on 4 vCPUs (Intel Xeon)."]}}